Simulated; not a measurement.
{"formula": "TlCuHgSe2", "space_group": "P2/c", "property": "relaxed structure and formation energy", "method": {"name": "r²SCAN+rVV10", "program": "our DFT code"}, "notes": ["The hull is built from a list of measured and predicted phases of these elements, in the same method. Most of those were relaxed by a learned potential and then loosely by DFT, which in a few left the potential's cell as it was.", "In our tests the cohesive energies of 22 transition metals missed by 0.4 eV per atom on average, and a compound carries its elements' errors in proportion.", "Without spin–orbit coupling, which lowers free atoms of Tl, Pb, Bi and Po, the cohesive energy is too high.", "Our list of phases has no other structure of this formula, so none was compared.", "r²SCAN+rVV10 puts Cu's and Ag's filled d levels too high, so such a compound's gap is typically 0.6 to 1.1 eV too narrow, and can close."], "caution": "Some of these results are doubtful; see the notes after them.", "values": {"formation_energy_eV_per_atom": -0.22, "energy_above_hull_meV_per_atom": 86, "cohesive_energy_eV_per_atom": 2.75, "band_gap_eV": 0.07, "gap_is_direct": false, "least_direct_gap_eV": 0.83, "density_g_per_cm3": 7.92, "volume_Å3_per_atom": 26.27, "magnetic_order": "none", "formation_energy_with_spin_orbit_eV_per_atom": -0.196, "band_gap_with_spin_orbit_eV": 0.0, "states_at_fermi_level_with_spin_orbit_per_eV_per_atom": 0.014, "dimensions_of_bonding": 3, "is_polar": false, "nearest_neighbours_Å": {"Cu–Se": 2.25, "Hg–Se": 2.71, "Tl–Se": 3.17}, "neighbours": {"Tl": "6 Se (2 at 3.17, 2 at 3.20 and 2 at 3.42 Å) [TlSe₆ octahedron, angles 75 to 102°]", "Cu": "2 Se at 2.25 Å (180° apart) and 2 Hg at 2.85 Å", "Hg": "4 Se (2 at 2.71 and 2 at 2.82 Å) and 2 Cu at 2.85 Å [HgSe₄, with angles of 92, 102, 116 and 152°]", "Se": "1 Cu at 2.25 Å, 2 Hg at 2.71 and 2.82 Å and 3 Tl (1 at 3.17, 1 at 3.20 and 1 at 3.42 Å)"}, "shortest_distances_of_other_pairs_Å": {"Tl–Cu": 3.67, "Cu–Cu": 3.75, "Hg–Hg": 3.84}, "lowest_mixture_of_other_formulas": [{"formula": "TlCu2Se2", "space_group": "I4/mmm", "share_of_atoms": 0.5, "formation_energy_eV_per_atom": -0.312, "structure_is_from": "the Materials Project"}, {"formula": "Tl2Hg3Se4", "space_group": "C2/c", "share_of_atoms": 0.45, "formation_energy_eV_per_atom": -0.333, "structure_is_from": "the Materials Project"}, {"formula": "Hg", "share_of_atoms": 0.05}], "energy_above_that_mixture_meV_per_atom": 86}, "structure": {"cell": {"a": 7.046, "b": 5.136, "c": 7.492, "beta": 104.37}, "sites": [["Tl", "2e", 0, 0.3203, 0.25], ["Cu", "2b", 0.5, 0.5, 0], ["Hg", "2f", 0.5, 0.9174, 0.25], ["Se", "4g", 0.255, 0.2079, 0.9639]], "relaxed_in": "r²SCAN+rVV10", "before_relaxation": {"source": "a calculated one from the Alexandria database", "space_group": "P2/c", "cell": {"a": 7.16, "b": 5.302, "c": 7.735, "beta": 102.41}, "sites": [["Tl", "2e", 0, 0.3394, 0.25], ["Cu", "2b", 0.5, 0.5, 0], ["Hg", "2f", 0.5, 0.9475, 0.25], ["Se", "4g", 0.2611, 0.2091, 0.9626]]}}, "notes_on_the_results": {"notes": ["DFT reaches this structure both by itself and after a learned potential has taken the relaxation's first steps. No distortion of lower symmetry was looked for, except any that an order of spins or orbitals brings, so the crystal may be unstable against one.", "The values with spin–orbit coupling rest on a further run, with no atom moved. All the others leave it out. In our tests on six compounds, our DFT code and VASP differed by 0.01 eV per atom on average in the coupling's effect on the formation energy. The states at the Fermi level that it has with the coupling are averaged over about 0.1 eV, and the mesh of k-points doesn't resolve so few.", "With a gap as narrow as this crystal's, r²SCAN+rVV10 can put the wrong valley lowest, as it does in Ge.", "Through its 6 Se, Tl shares edges with 6 Tl and 2 Hg, and corners with 8 Hg. Through its 4 Se, Hg shares edges with 2 Tl and 2 Hg, and corners with 8 Tl. That count leaves out Cu.", "The formation energy is relative to hcp Tl, fcc Cu, solid Hg and trigonal Se.", "No lower state came from starting with parallel spins.", "The band gap is indirect, from a point near k = (0.08, 0.5, 0.09) to the zone-boundary point k = (0.5, 0, 0). The least direct gap lies at a point near k = (0.15, 0.4, −0.19). Here k is in the reciprocal axes of the conventional cell.", "With spin–orbit coupling any gap is at most 0.02 eV."], "on_the_method": {"known_error": "On compounds with a large volume per atom in our tests, it missed measured formation enthalpies by 0.06 eV per atom and volumes by 1.7% on average. Its competing phases and elements may have used any of our builds. Put on one zero, their energies agreed within 0.13 meV per atom in nine of ten, but about one magnetic run in fifty ended in another state."}}, "run_times": {"relaxation_and_ground_state": ["The learned potential PET-MAD, first guess at the structure, which DFT may not use (10 atoms): 17 s on 4 vCPUs (AMD EPYC).", "Our DFT code, r²SCAN+rVV10 single point, 4 runs (10 atoms): from 16 s (48 k-points) to 34 s (36 k-points, spin-polarised) on 4 vCPUs (Intel Xeon), summing to 91 s.", "Our DFT code, r²SCAN+rVV10 single point, 4 runs (10 atoms): from 13 s (120 k-points, spin-polarised, light settings) to 20 s (192 k-points) on 16 vCPUs (Intel Xeon), summing to 61 s.", "Our DFT code, r²SCAN+rVV10 relaxation, 3 runs (10 atoms): from 14 s (36 k-points, 5 steps) to 20 s (336 k-points, 2 steps) on 16 vCPUs (Intel Xeon), summing to 49 s.", "Our DFT code, r²SCAN+rVV10 relaxation (10 atoms, 24 k-points, 6 steps): 23 s on 4 vCPUs (Intel Xeon).", "Our DFT code, r²SCAN+rVV10 single point with band energies, 2 runs (10 atoms, 90 k-points): 13 s (bands at 157 k-points) and 16 s (bands at 36 k-points) on 16 vCPUs (Intel Xeon).", "Our DFT code, r²SCAN+rVV10 single point with band energies (10 atoms, 90 k-points, bands at 20 k-points): 22 s on 4 vCPUs (Intel Xeon).", "Our DFT code, r²SCAN+rVV10+SOC single point with band energies (10 atoms, 48 k-points, bands at 15 k-points): 20 s on 16 vCPUs (Intel Xeon).", "Our DFT code, r²SCAN+rVV10+SOC single point with density of states (10 atoms, 72 k-points, 576-point k-mesh for the density of states): 6.8 min on 16 vCPUs (Intel Xeon).", "Together these used 2.7 vCPU-hours."]}}